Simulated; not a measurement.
{"formula": "ScPtIn", "space_group": "P-62m", "property": "Bader charges", "method": {"name": "r²SCAN, with Bader's analysis of the density", "program": "our DFT code", "known_error": "In our tests on over 100 crystals, our DFT code's and VASP's mean charges of an element differed by 0.01 e in the median, and by about 0.3 e at most, in perchlorates, where our DFT code's match a calculation with all the electrons."}, "notes": ["Sites are numbered by element in the order of the structure's list, and are given only where an element's atoms differ by 0.05 e or more.", "A Bader charge is not an oxidation state: in a salt it's usually smaller, and in an alloy it also counts how the atoms share the space.", "Our own script averages the atoms' charges, and gives any maximum of the density on a bond between two like atoms of a non-metal or metalloid to those atoms.", "Electrons between the atoms, as in an electride, count as an atom's unless the density has a maximum there.", "The values leave out spin–orbit coupling."], "caution": "The crystal's structure or ground state is in some doubt; see the notes after the results.", "structure": {"cell": {"a": 7.562, "c": 3.527}, "sites": [["Sc", "3f", 0.3994, 0, 0], ["Pt", "1a", 0, 0, 0], ["Pt", "2d", "1/3", "2/3", 0.5], ["In", "3g", 0.7274, 0, 0.5]], "relaxed_in": "r²SCAN", "starting_structure": "a calculated one from the Materials Project"}, "values": {"mean_charges_e": {"Sc": 1.64, "Pt": -1.79, "In": 0.15}, "charges_of_unlike_sites_e": {"Pt1": -1.59, "Pt2": -1.89}, "mean_basin_volumes_Å3": {"Sc": 11.3, "Pt": 26.8, "In": 20.1}}, "ground_state": {"method": "r²SCAN", "program": "our DFT code", "energy_above_hull_meV_per_atom": 0, "magnetic_order": "none"}, "notes_on_the_results": {"notes": ["The remaining notes are on the crystal's structure and ground state.", "Learned potentials relaxed some other structures of this formula and put them higher, and DFT didn't calculate them, so one may still be lower."]}, "run_times": {"this_property": ["Our DFT code, r²SCAN single point with Bader charges (9 atoms, 686 k-points): 20 s on 4 vCPUs (AMD EPYC)."]}}